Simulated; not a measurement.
{"formula": "FeBr2", "space_group": "P-3m1", "property": "relaxed structure and ground state", "method": {"name": "OFR2", "program": "VASP 6.6.1", "in_general": "The crystal is relaxed with density functional theory in VASP, a plane-wave PAW code, using OFR2, a meta-GGA functional that takes the density's Laplacian in place of the orbitals' kinetic energy, with spin. DFT starts from a learned potential's guess (PET-MAD or PET-OMat) where that lies near the starting structure, and from the starting structure too where the guess goes far. A few collinear magnetic orders are tried wherever a moment survives, and the relaxation keeps the starting symmetry unless such an order lowers it. All this is at 0 K, for perfectly ordered crystals, without zero-point energy, spin–orbit coupling, a Hubbard U or long-range dispersion forces. VASP gives the energies, forces and stresses, and our own optimiser moves the atoms and the cell, with the stress corrected for the finite cutoff. In our tests 14 of 17 magnets with up to four atoms gave a result, for 4 to 38 core-hours each, and most larger ones hadn't after three hours on 16 CPUs. Its stress missed its energy's slope by enough to move the volumes of elemental H, Mn and Fe by 4 to 5%, and its forces on Zr were noisy by up to 0.08 eV/Å. Two elements that it doesn't take here converged in it to energies that seem too low by over 0.1 eV per atom, and a compound could do the same.", "caveats": ["In our tests this functional took one or more elements, which it isn't run on, to energies that seem too low by over 0.1 eV per atom. A compound could do the same."]}, "caution": "Some of these results are doubtful; see the notes after them.", "structure": {"cell": {"a": 3.706, "c": 6.297}, "sites": [["Fe", "1a", 0, 0, 0], ["Br", "2d", "1/3", "2/3", 0.2331]], "relaxed_in": "OFR2", "starting_structure": "a measured one from the Crystallography Open Database", "before_relaxation": {"space_group": "P-3m1", "cell": {"a": 3.776, "c": 6.227}, "sites": [["Fe", "1a", 0, 0, 0], ["Br", "2d", "1/3", "2/3", 0.2381]]}}, "values": {"volume_Å3_per_atom": 24.96, "density_g_per_cm3": 4.78, "formation_energy_eV_per_atom": -0.52, "band_gap_eV": 0.18, "least_direct_gap_eV": 0.19, "magnetic_order": "antiferromagnetic", "net_spin_moment_μB_per_formula_unit": 0.0, "largest_atomic_spin_moment_μB": 3.46}, "measured": ["Measured at an unlisted temperature: a = 3.776 Å and c = 6.227 Å (Zeitschrift für Kristallographie - New Crystal Structures 216, 510, 2001; COD 8101148). The relaxed volume is 2.6% smaller. In the measured cell, the relaxed fractional coordinates put every atom within 0.04 Å of its measured place."], "notes_on_the_results": {"notes": ["Relaxed FeBr₂: space group P-3m1, 3 atoms in the primitive cell, 24.96 Å³ per atom, 4.78 g/cm³", "Neighbours: Fe has 6 Br at 2.59 Å [FeBr₆ octahedron]. Br has 3 Fe at 2.59 Å. The shortest Fe–Fe distance is 3.71 Å.", "The strongest bonds, judged by their lengths, form layers, and the shortest contact between those is Br–Br at 3.98 Å.", "DFT ends in this structure both from the starting structure and from a learned potential's guess.", "Formation energy: −0.520 eV per atom, from ferromagnetic bcc Fe (space group Im-3m) and solid Br₂ (space group Cmce).", "Magnetism: undecided, since the states that were compared may fill their orbitals differently. The results here are for the one that ends lowest, which is antiferromagnetic, with no net moment. Spins are opposed in 2/3 of the Fe–Fe pairs at 3.71 Å. The spins form alternating (011) layers, 2.9 Å apart. The moments within atomic spheres, whose radii are about 0.4 of each atom's shortest bond and so grow with it, are Fe ±3.46, Br ±0.06 μB.", "This is the lowest state found from eight collinear starts. On the structure to which parallel spins first relaxed, rougher runs with fewer k-points give the states these energies in meV per Fe, by the share of Fe–Fe pairs that are opposed: this order (2/3 at 3.69 Å, 2/3 at 6.39 Å and all at 6.44 Å), −36; none at 3.69 Å, none at 6.39 Å and all at 6.44 Å, −3.0; parallel, 0; 1/3 at 3.69 Å, 2/3 at 6.39 Å and none at 6.44 Å, +31. With each relaxed and with the full k-points, this state lies 42 meV per Fe below parallel spins. The list leaves out further states, from +44 up.", "This order drops a symmetry axis through the Fe ions, whose partly filled d level can then take a filling of its orbitals that parallel spins may have missed. So its difference from parallel spins may not be a coupling of the spins and isn't counted as one, and the order is in doubt.", "This order strains the crystal by up to 1.3% and shifts atoms by up to 0.01 Å, which is averaged out in the structure above. Before that averaging, Fe has 6 Br (4 at 2.59 and 2 at 2.61 Å).", "Band gap (OFR2): 0.18 eV, indirect. The least direct gap is 0.19 eV. That is in the zone of the magnetic cell, which is twice as large as the crystal's primitive cell and folds its bands."], "on_the_method": {"caveats": ["This order drops a symmetry axis through the Fe ions, whose partly filled d level can then take a filling of its orbitals that parallel spins may have missed. So its difference from parallel spins may not be a coupling of the spins and isn't counted as one, and the order is in doubt."]}}, "run_times": {"this_calculation": ["VASP, OFR2 single point, 9 runs (light settings): from 67 s (3 atoms, 196 k-points) to 67 min (6 atoms, 96 k-points, spin-polarised) on 4 vCPUs (AMD EPYC), summing to 2.6 h.", "VASP, OFR2 single point, 4 runs (spin-polarised): from 5.3 min (12 atoms, 48 k-points, light settings) to 20 min (6 atoms, 288 k-points) on 16 vCPUs, summing to 47 min.", "The learned potential PET-OMat, finite-difference Hessian to precondition DFT's relaxation, 13 runs: from 7 s to 13 s (both of those: 6 atoms) on 4 vCPUs (AMD EPYC), summing to 2.3 min.", "VASP, OFR2 relaxation, 10 runs: from 4.6 min (3 atoms, 320 k-points, 9 steps) to 3.0 h (6 atoms, 135 k-points, spin-polarised, 10 steps) on 16 vCPUs, summing to 10 h.", "VASP, OFR2 relaxation (3 atoms, 196 k-points, 3 steps): 2.6 min on 4 vCPUs (AMD EPYC).", "VASP, OFR2 relaxation (6 atoms, 405 k-points, spin-polarised, 16 steps): 3.7 h on 32 vCPUs (Intel Xeon).", "VASP, OFR2 relaxation, with its SCF unconverged (3 atoms, 320 k-points, spin-polarised): 28 min on 16 vCPUs (AMD EPYC).", "VASP, check of an input that wasn't run, unfinished: 2 s on 16 vCPUs (AMD EPYC).", "VASP, OFR2 relaxation, unconverged (6 atoms, 135 k-points, spin-polarised, 26 steps): 5.5 h on 16 vCPUs (AMD EPYC).", "VASP, OFR2 single point with band energies, 2 runs (6 atoms, 135 k-points, bands at 310 k-points, spin-polarised): 21 to 24 min each on 16 vCPUs (AMD EPYC).", "Together these used 417 vCPU-hours."]}}